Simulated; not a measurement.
{"property": "XPS core-level shifts at a defect", "host": "cuprite Cu₂O", "formula": "Cu2O", "space_group": "Pn-3m", "defect": "Cl on a site of O next to Zn on a site of Cu", "symbol": "Cl_O–Zn_Cu(0)", "charge": 0, "series": ["Core-level shifts of Cl in cuprite Cu₂O", "Core-level shifts of Zn in cuprite Cu₂O", "Core-level shifts of the host's atoms around a guest on a site of O next to Zn on a site of Cu in cuprite Cu₂O"], "method": "Every value is calculated by DFT, and not measured, in the plane-wave PAW program VASP 6.6.1. The cell has 120 sites, on a lattice from r²SCAN in our DFT code, with one mean-value k-point, a cutoff of 410 eV, a finer grid for the density than usual and the PAW files Cl_GW, Cu, O and Zn. The start is the lowest state of this charge in an earlier search of many sites, shapes and spins, in r²SCAN and HSE06. Its relaxation is in the meta-GGA r²SCAN, as a closed shell. That state's bonds, charges and core levels are used to choose at most three atoms, within 5.5 Å of the defect. On that structure, r²SCAN, the screened hybrid HSE06 and the GGA PBEsol give each one's binding energy as the difference of two total energies (ΔSCF), without and with a whole core hole. Its electron leaves the cell, the valence electrons relax, and the atoms and the other core electrons are held. The hole has no spin, and there is no spin–orbit coupling. Such an energy holds a constant of the PAW file, so only its shift is given, from a reference in the same supercell. Our own code aligns each cell with the perfect one by its far atoms' core levels, and takes out the potential of a charged defect's images, as Kumagai and Oba's point charges (Phys. Rev. B 89, 195205) in the crystal's calculated static permittivity. Bader charges are from critic2, with the smooth valence density summed in the whole density's basins, so they can differ from all-electron ones. The warm-ups start from neutral atoms' density, which in a charged cell draws a harmless warning from VASP's mixer (BRMIX).", "definitions": "A positive shift is to a higher binding energy. It's that between two peaks of one sample, with one Fermi level, in the limit of few defects. A defect that moves the Fermi level also moves all the peaks together, which isn't counted. A charged defect's own potential is counted, with no screening by free carriers or by a nearby defect of the other sign. The initial-state part is from the Kohn–Sham core level in the ground state, and the screening part is the rest, which is negative where the electrons screen the hole better than at the reference. The final state is the one that an SCF with a closed shell reached, and there are no satellites, widths or intensities. Few atoms lie beside a dilute defect, so a shift doesn't show that its peak could be seen. A small v is a vacancy.", "lab_check": "This method missed its lab check, whose mark was a mean miss of 25%. On 36 shifts of a host's atom with one or two known bonds changed, r²SCAN's mean miss was 0.63 eV, or 56% of the measured shifts' mean size (59% in HSE06 and 52% in PBEsol). Of the 34 that were measured at 0.3 eV or more, it gave 33 the right sign and 1 almost no shift, but it gave the smaller shift of Si–H in silicon the wrong sign. All are lines of O, C, Si, Ge or As, so no metal's line was checked, and none was measured at a lone defect in a bulk crystal. They are of the same bond at a surface, at an interface or in a film, where its strain, screening and charge differ. Our shift was too large in 13 of the 14 where our defect was charged (mostly O–H), and too small in 15 of the 22 where it was neutral. On 6 shifts between two forms of a guest, mostly in heavily doped or implanted samples, r²SCAN's mean miss was 2.55 eV (89%), with every sign right. Most of that miss is from two shifts in SiO₂ between forms of opposite charge, which it made about 2.5 times too large.", "known_error": "In our tests in r²SCAN, a cell about twice as large moved 35 shifts at 16 charged defects by a mean 0.02 eV (1.5% of their mean size) and at most 0.08, and 12 shifts at 6 neutral ones by a mean 0.04 eV (6%) and at most 0.15, at a deep defect in silicon. A cutoff of 600 eV with harder PAW files for the light elements moved 20 shifts by a mean 0.01 eV (0.7%). Like atoms' core levels in the perfect cells differ by up to 0.04 eV, and mostly by under 0.01, so a shift of under 0.1 eV means little. Searching 61 defects again, with three times the random moves, found a lower state at 7 of their 183 stable charges (4%).", "lines": [{"line": "Cl 2p", "atom": "Cl1", "which": "the defect's own Cl", "neighbours_in_r²SCAN": "5 Cu at 2.18 to 2.71 Å", "Bader_charge_in_r²SCAN_e": -0.64, "against": "the line of Cl_O(+1) in the same crystal", "shift_eV": {"r²SCAN": -3.26, "HSE06": -3.57, "PBEsol": -3.11}, "agreement_between_methods": "The three methods agree on the sign. They span 0.46 eV, or 14% of their mean size.", "parts_in_r²SCAN_eV": {"initial_state": -3.12, "screening": -0.14}, "alignment_and_images_included_in_r²SCAN_eV": -0.51, "reference_sites_in_r²SCAN": [{"neighbours": "4 Cu at 2.13 Å", "Bader_charge_e": -0.55}]}, {"line": "Zn 2p", "atom": "Zn2", "which": "the defect's own Zn", "neighbours_in_r²SCAN": "1 O at 1.92 Å and 2 Cu at 2.36 to 2.37 Å", "Bader_charge_in_r²SCAN_e": 0.47, "against": "the line of Zn_Cu(+1) in the same crystal", "note": "With the hole in the reference the lowest empty level lies only 0.05 eV in r²SCAN above the highest filled one, at this k-point, and the far atoms feel only part of the charge that they do of a hole in the perfect crystal (66% in r²SCAN). So some charge may have fallen towards that hole, or another final state may lie close by, and this shift is less sure.", "shift_eV": {"r²SCAN": -1.21, "HSE06": -1.49}, "no_value": {"PBEsol": "Its reference gave no value. With the core hole, the far atoms feel about half of the usual charge or less, by a rough test of ours. So unless a filled defect level is only polarised, the valence band may have given the defect much of an electron, leaving a hole spread over the cell, whose energy this cell can't give."}, "agreement_between_methods": "The two methods agree on the sign. They span 0.28 eV, or 21% of their mean size.", "parts_in_r²SCAN_eV": {"initial_state": -1.09, "screening": -0.12}, "alignment_and_images_included_in_r²SCAN_eV": -0.4, "reference_sites_in_r²SCAN": [{"neighbours": "2 O at 1.85 Å", "Bader_charge_e": 1.02}]}, {"line": "Cu 2p", "atom": "Cu3", "which": "the Cu whose bonds the defect changes most, or one of several such, which is on or near a site of its own, 1.7 Å from the nearest part of the defect", "neighbours_in_r²SCAN": "1 O at 1.93 Å, 1 Zn at 2.36 Å, 2 Cu at 2.47 to 2.58 Å and 1 Cl at 2.51 Å", "Bader_charge_in_r²SCAN_e": 0.34, "against": "the line of Cu in the perfect crystal", "shift_eV": {"r²SCAN": -0.13, "HSE06": -0.15, "PBEsol": -0.11}, "agreement_between_methods": "The three methods agree on the sign. They span 0.04 eV, or 31% of their mean size.", "parts_in_r²SCAN_eV": {"initial_state": -0.29, "screening": 0.16}, "alignment_and_images_included_in_r²SCAN_eV": 0.03, "reference_sites_in_r²SCAN": [{"neighbours": "2 O at 1.84 Å", "Bader_charge_e": 0.55}]}], "structure_in_r²SCAN": {"shape": "One Cl lies between the sites, with 5 Cu at 2.18 to 2.71 Å. One Zn lies 0.47 Å from a 2-fold site of Cu, with 1 O at 1.92 Å and 2 Cu at 2.36 to 2.37 Å. A 4-fold site of O is empty, 1.39 Å from the Cl and 1.88 Å from the Zn. Those two atoms are 3.26 Å apart. Of the host's other atoms, these have drawn together: Cu–Cu from 3.00 to 2.48 Å, Cu–Cu from 3.00 to 2.44 Å and Cu–Cu from 3.00 to 2.47 Å.", "largest_force_eV_per_Å": 0.04, "triplet_above_the_closed_shell_at_this_structure_and_k_point_eV": 0.96, "nearest_and_most_shifted_atoms": {"columns": "atom, x, y and z (Å from the defect's middle), Bader charge (e), and initial-state shift (eV; Cl 2p, Cu 2p, O 1s and Zn 2p) from its own site in the perfect crystal, or for one of the defect's own atoms from its reference", "rows": ["Cl1 -1.093 1.030 0.379 -0.64 -3.12", "Zn2 1.168 -1.137 -0.524 +0.47 -1.09", "Cu3 1.241 0.533 1.148 +0.34 -0.29", "Cu4 -0.500 -1.219 1.158 +0.34 -0.28", "O5 1.987 -2.076 -1.983 -1.14 +0.03", "Cu6 -1.065 1.173 -1.800 +0.44 -0.59", "Cu7 -3.462 1.303 1.473 +0.59 -0.54", "Cu8 -1.301 3.495 1.482 +0.59 -0.52", "Cu9 1.097 -3.235 1.307 +0.54 +0.07", "Cu10 3.269 -1.047 1.323 +0.54 +0.07", "Cu11 3.135 -3.153 -1.011 +0.54 +0.15", "O12 -2.383 2.401 2.572 -1.09 -0.41", "Cu13 3.044 1.130 -0.837 +0.55 +0.13", "Cu14 -1.087 -3.025 -0.865 +0.55 +0.14", "Cu15 3.033 -0.930 -2.962 +0.54 +0.12", "Cu16 -1.236 1.285 3.500 +0.57 -0.20", "O17 -2.446 2.467 -2.256 -1.10 -0.36", "Cu18 -1.144 -0.944 -3.089 +0.56 +0.47", "Cu19 1.005 1.185 -3.095 +0.56 +0.53", "O20 -0.091 0.138 -4.151 -1.09 +0.32"]}, "references": {"Cl_O(+1)": "One Cl lies on a 4-fold site of O, with 4 Cu at 2.13 Å.", "Zn_Cu(+1)": "One Zn lies on a 2-fold site of Cu, with 2 O at 1.85 Å."}, "primitive_cell_Å": ["4.2470 0.0000 0.0000", "0.0000 4.2470 0.0000", "0.0000 0.0000 4.2470"], "supercell_matrix": [[-2, 1, 2], [2, -2, 1], [2, 1, 2]], "nearest_image_Å": 12.7}, "run_times": ["r²SCAN relaxation in VASP, with core levels and a triplet's single point, 3 runs (120 atoms): 814 to 2,557 s each on 16 vCPUs (AMD EPYC).", "r²SCAN relaxation of the perfect cell in VASP, with core levels (120 atoms): 454 s on 16 vCPUs (AMD EPYC).", "r²SCAN single point in VASP, and its Bader charges in critic2, 4 runs (120 atoms): 326 to 458 s each on 16 vCPUs (AMD EPYC, Intel Xeon).", "r²SCAN single points without a core hole and with each, in VASP, from a semilocal warm-up, 5 runs (120 atoms): 505 to 1,703 s each on 16 vCPUs (AMD EPYC).", "HSE06 single point without a core hole, in VASP, from a semilocal warm-up, 4 runs (120 atoms): 1,558 to 2,285 s each on 16 vCPUs (AMD EPYC, Intel Xeon).", "HSE06 single point with a core hole, in VASP, from a semilocal warm-up, 7 runs (120 atoms): 1,105 to 2,544 s each on 16 vCPUs (AMD EPYC, Intel Xeon).", "PBEsol single points without a core hole and with each, in VASP, from a semilocal warm-up, 5 runs (120 atoms): 308 to 885 s each on 16 vCPUs (AMD EPYC, Intel Xeon).", "PBEsol single point without a core hole, in VASP, from a semilocal warm-up (120 atoms): 175 s on 16 vCPUs (AMD EPYC)."]}